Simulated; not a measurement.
{"formula": "LaAcMgO4", "space_group": "Cmcm", "property": "band gap", "method": {"name": "HSE06, without phonons or spin–orbit coupling, but for the values that name the coupling", "program": "dft", "known_error": "In our tests on 150 semiconductors to which it gave 1 to 4 eV, HSE06 missed the measured gap by 0.3 eV on average, and was up to about 1 eV too narrow in ionic ones."}, "notes": ["HSE06's band edges were sought on its k-mesh, at points where the ground state's bands lie at or near their edges, and where its own levels pointed to a narrower gap. So a place that symmetry doesn't fix is usually taken from those bands, and is only rough.", "The change that spin–orbit coupling makes to the gap is from HSE06 made self-consistent with it.", "Coordinates of k are in the reciprocal axes of the conventional cell."], "structure": {"cell": {"a": 5.544, "b": 12.856, "c": 5.555}, "sites": [["La", "4c", 0, 0.1144, 0.25], ["Mg", "4c", 0, 0.7475, 0.25], ["Ac", "4c", 0, 0.3879, 0.25], ["O", "4c", 0, 0.5787, 0.25], ["O", "4c", 0, 0.9304, 0.25], ["O", "8d", 0.25, 0.25, 0]], "relaxed_in": "r²SCAN", "starting_structure": "a calculated one from the Alexandria database"}, "values": {"band_gap_eV": 3.78, "gap_type": "indirect", "valence_top_at": "near k = (0.15, 0, 0.18)", "conduction_bottom_at": "zone-boundary point k = (0, 1, 0)", "least_direct_gap_eV": 3.95, "least_direct_gap_at": "zone-boundary point k = (0, 1, 0)", "band_gap_with_spin_orbit_eV": 3.74, "least_direct_gap_with_spin_orbit_eV": 3.81}, "ground_state": {"method": "r²SCAN", "program": "dft", "energy_above_hull_meV_per_atom": 32, "band_gap_eV": 2.85, "band_gap_with_spin_orbit_eV": 2.83, "magnetic_order": "none"}, "run_times": {"this_property": ["HSE06 single point with band energies, 2 runs (14 atoms): 18 s (3×3×3 k-mesh, bands at 2 k-points) and 24 s (48 k-points, bands at 1 k-point) on 16 vCPUs (Intel Xeon).", "HSE06+SOC single point with band energies (14 atoms, 3×3×3 k-mesh, bands at 2 k-points): 7.6 min on 32 vCPUs (Intel Xeon).", "Together these used 4.2 vCPU-hours."]}}